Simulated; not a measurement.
{"title": "Ni dissolved in Al₃Sc", "series": ["Guests in Al₃Sc, on the Al site", "Guests in Al₃Sc, on the Sc site", "Ni in intermetallic compounds, on a host atom's site"], "method": "Plane-wave PAW DFT in our DFT code, in a neutral periodic cell of the ideal crystal, of fixed size, at 0 K, with no zero-point energy or spin–orbit coupling. The learned potential PET-OMat-S 1.0 proposed starting structures, and gives none of the values. r²SCAN relaxed them with quicker settings: a 2×2×2 k-mesh, a smearing of 0.2 eV, coarser grids, larger cores for a host's late metals, and plane waves that fade out around 390 eV. r²SCAN's energies are single points at those structures, on a 6×6×6 mesh (interpolated from a coarser one) with that cutoff at 510 eV and a search for lower electronic and magnetic states, and are extrapolated from a smearing of 0.1 eV to none. PBEsol, RPBE and optB86b-vdW gave single points on the coarse mesh, with spin only where r²SCAN has moments and with those structures stretched to each one's own lattice, and take r²SCAN's correction for the mesh.", "definitions": "A solution energy is that of putting one guest atom in the crystal, and is positive where that costs energy. The guest comes from face-centred cubic Ni, whose atoms' moments, in μB, are 0.7 in r²SCAN, 0.6 in PBEsol, 0.7 in RPBE and 0.6 in optB86b-vdW. A removed host atom goes to a reservoir at either of two limits. Each is where the host meets that pure element (face-centred cubic Al; hexagonal close-packed Sc) or, if that comes first, where the other element's vacancies cost nothing. Each method has its own limits, which are named as in r²SCAN. These are outer bounds, which ignore antisites, the host's other compounds and any that the guest would form. A relaxation volume is by how much the defect would swell a free crystal, from the cell's pressure. The strain energy is roughly what that swelling would take off the solution energy, and hasn't been taken off. A route's highest saddle includes the making of any vacancy, and so is its activation energy in equilibrium, along its easiest direction. Routes and sites that aren't listed aren't compared, and may be lower.", "known_errors": "These solution energies haven't been checked against measurements. In compounds, activation energies were on average 51% off the measured ones, and 9 of 10 were too high. That misses our mark for the values. In tests, a final mesh 1.6 times as dense moved 9 solution energies by 0.03 eV on average (0.9% of their size, and 0.06 eV at most). Cells of twice the size moved 15 solution energies by 0.05 eV on average (1.4% of their size, and 0.19 eV at most). VASP in our DFT code's place moved 9 solution energies by 0.01 eV on average (0.3% of their size, and 0.03 eV at most).", "host": {"name": "Al₃Sc", "structure": "Cu₃Au type", "space_group": "Pm-3m (221)", "r²SCAN lattice constants, Å": [4.087, 4.087, 4.087], "r²SCAN bulk modulus, GPa": 94, "supercell": "108 sites, at least 12.26 Å from their images", "formation energy, eV per atom": {"r²SCAN": -0.49, "PBEsol": -0.47, "RPBE": -0.44, "optB86b-vdW": -0.48}, "r²SCAN mean Bader charges, e": {"Al": -0.42, "Sc": 1.26}, "r²SCAN chemical potentials, in eV from the pure elements'": {"Al-rich": {"Al": 0.0, "Sc": -1.96}, "Sc-rich": {"Al": -0.65, "Sc": 0.0}}}, "sites": {"on the Al site": {"solution energy, eV": {"against pure Al": {"r²SCAN": -0.21, "PBEsol": -0.25, "RPBE": -0.34, "optB86b-vdW": -0.29}, "Al-rich": {"r²SCAN": -0.21, "PBEsol": -0.25, "RPBE": -0.34, "optB86b-vdW": -0.29}, "Sc-rich": {"r²SCAN": -0.86, "PBEsol": -0.88, "RPBE": -0.93, "optB86b-vdW": -0.93}}, "agreement": "r²SCAN, PBEsol, RPBE and optB86b-vdW put its value against pure Al from -0.34 to -0.21 eV, a spread of 62% of r²SCAN's value.", "in r²SCAN": {"guest's nearest atoms' distances, Å": {"Al": [2.77, 2.77, 2.77, 2.77, 2.77, 2.77, 2.77, 2.77], "Sc": [2.92, 2.92, 2.93, 2.93]}, "guest's Bader charge, e": -1.17, "guest's Bader volume, Å³": 19.0, "guest's moment, μB": 0.0, "relaxation volume, Å³": -5.8, "those distances in the perfect crystal, Å": {"Al": [2.89, 2.89, 2.89, 2.89, 2.89, 2.89, 2.89, 2.89], "Sc": [2.89, 2.89, 2.89, 2.89]}, "guest's distance from the site, Å": 0.0, "largest move of a host atom, Å": 0.12, "strain energy of the fixed cell, eV": 0.01, "atoms around the guest (x y z from it, Å)": "Al 0.00 -1.96 1.95; Al -1.96 0.00 1.95; Al 1.96 0.00 1.95; Al 0.00 1.96 1.95; Al 0.00 -1.96 -1.96; Al -1.96 0.00 -1.96; Al 1.96 0.00 -1.96; Al 0.00 1.96 -1.96; Sc 2.07 -2.07 0.00; Sc -2.07 -2.07 0.00; Sc 2.07 2.07 0.00; Sc -2.07 2.07 0.00"}}, "on the Sc site": {"solution energy, eV": {"against pure Sc": {"r²SCAN": 2.1, "PBEsol": 1.97, "RPBE": 1.67, "optB86b-vdW": 1.89}, "Al-rich": {"r²SCAN": 0.13, "PBEsol": 0.08, "RPBE": -0.07, "optB86b-vdW": -0.02}, "Sc-rich": {"r²SCAN": 2.1, "PBEsol": 1.97, "RPBE": 1.67, "optB86b-vdW": 1.89}}, "agreement": "r²SCAN, PBEsol, RPBE and optB86b-vdW put its value against pure Sc from 1.67 to 2.10 eV, a spread of 20% of r²SCAN's value.", "in r²SCAN": {"guest's nearest atoms' distances, Å": {"Al": [2.39, 2.39, 2.39, 2.4, 2.85, 2.86, 2.86, 2.86]}, "guest's Bader charge, e": -2.22, "guest's Bader volume, Å³": 23.0, "guest's moment, μB": 0.0, "relaxation volume, Å³": -5.0, "those distances in the perfect crystal, Å": {"Al": [2.89, 2.89, 2.89, 2.89, 2.89, 2.89, 2.89, 2.89, 2.89, 2.89, 2.89, 2.89]}, "guest's distance from the site, Å": 0.82, "largest move of a host atom, Å": 0.15, "strain energy of the fixed cell, eV": 0.0, "atoms around the guest (x y z from it, Å)": "Al -2.05 0.00 1.24; Al 0.01 -2.05 1.23; Al 0.01 2.05 1.23; Al 2.05 0.00 1.23; Al -1.93 -1.93 -0.82; Al -1.93 1.94 -0.82; Al 1.94 -1.93 -0.82; Al 1.94 1.94 -0.82; Sc 0.01 0.00 3.29; Al -1.97 0.00 -2.83; Al 0.01 -1.98 -2.83; Al 0.01 1.98 -2.83; Al 1.99 0.00 -2.83"}}}, "compared": {"Al-rich": {"lowest of these sites": {"r²SCAN": "Al site", "PBEsol": "Al site", "RPBE": "Al site", "optB86b-vdW": "Al site"}, "each route's highest saddle over the guest on its lowest site, eV": {"by Al vacancies": {"r²SCAN": 2.82, "PBEsol": 2.92, "RPBE": 2.52, "optB86b-vdW": 2.74}}}, "Sc-rich": {"lowest of these sites": {"r²SCAN": "Al site", "PBEsol": "Al site", "RPBE": "Al site", "optB86b-vdW": "Al site"}, "each route's highest saddle over the guest on its lowest site, eV": {"by Al vacancies": {"r²SCAN": 2.17, "PBEsol": 2.29, "RPBE": 1.94, "optB86b-vdW": 2.1}}}}, "run_times": ["r²SCAN relaxation of the perfect supercell, in our DFT code (108 atoms): 33 s on 16 vCPUs (AMD EPYC).", "r²SCAN single points at the full cutoff, on the fine mesh with a search for lower electronic states, and on the coarse mesh, in our DFT code, 3 runs (108 atoms): 579 to 677 s each on 16 vCPUs (AMD EPYC).", "single points in PBEsol, RPBE, optB86b-vdW, in our DFT code, 3 runs (108 atoms): 83 to 144 s each on 8 vCPUs (AMD EPYC, Intel Xeon).", "relaxations of a reference crystal or molecule in each functional, in our DFT code, 8 runs (1 to 4 atoms): 4 to 20 s each on 8 vCPUs (AMD EPYC).", "a search for single sites' forms with the learned potential PET-OMat-S 1.0, which only proposes structures, 2 runs (108 atoms): 47 to 127 s each on 4 vCPUs (AMD EPYC, Intel Xeon).", "r²SCAN relaxations of one site, in our DFT code, 2 runs (108 atoms): 139 to 154 s each on 8 vCPUs (AMD EPYC, Intel Xeon)."]}